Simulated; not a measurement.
{"formula": "YAlO3", "space_group": "Pnma", "property": "a calculation that gave no result", "of": "the bulk modulus, at the volume where the RPA's energy is least", "method": {"name": "the RPA on the bulk modulus, starting from the crystal as relaxed in r²SCAN", "program": "Our DFT code; VASP 6.6.1", "in_general": "Exact exchange plus correlation in the random-phase approximation (RPA), on r²SCAN's orbitals (usually PBEsol's with Na), at five volumes, without vibrations. The ground state's method gives the curve's shape. Against measurements listed by Goldzak et al. (2022) and Levämäki et al. (2014), it missed on average by 2% for seven simple insulators, 4% for ten nonmagnetic transition metals and 7% for five soft metals. r²SCAN missed by 3, 8 and 6%. VASP gives the exchange and correlation energies, or our DFT code for a soft metal, and the other repeats them only in a separate check. Our own scripts choose the cells, combine and extrapolate the runs, and fit the curve."}, "notes": ["Its times may leave out other runs that it had begun."], "structure": {"cell": {"a": 5.326, "b": 7.378, "c": 5.18}, "sites": [["Y", "4c", 0.0528, 0.25, 0.4879], ["Al", "4a", 0, 0, 0], ["O", "4c", 0.4783, 0.25, 0.584], ["O", "8d", 0.2066, 0.5443, 0.7063]], "relaxed_in": "r²SCAN", "starting_structure": "a calculated one from the Materials Project"}, "notes_on_the_results": {"notes": ["The calculation failed at 2 of its 5 volumes, as at 9.21 Å³ per atom. r²SCAN's electrons, on which the RPA rests, did not reach self-consistency."]}, "run_times": {"this_calculation": ["Our DFT code, r²SCAN relaxation in a fixed cell, 8 runs (20 atoms, 200 k-points): from 5 s (1 step) to 30 s (5 steps) on 16 vCPUs, summing to 1.8 min."]}}